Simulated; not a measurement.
{"formula": "Sc4NiIr2Zn", "space_group": "R-3m", "property": "Mössbauer parameters", "of": {"nucleus": "193Ir"}, "method": {"name": "r²SCAN", "program": "our DFT code", "known_error": "In our tests its isomer shifts missed 7 measured ones by 0.12 mm/s on average, of a range of 2.5, but none was in an alloy."}, "notes": ["The parameters are for atoms at rest. They are calculated with harder PAW data than usual. Velocities are for the γ ray of 73 keV. The splitting has the sign of eQVzz, for the ground level's tabulated quadrupole moment Q of +751 mb (Stone, IAEA, INDC(NDS)-0833, 2021).", "The isomer shift is against Ir metal, from the density at the nucleus by a straight line that is fitted to the measured shifts of 7 sites. So few sites make the known error itself unsure, and five of them are complex ions, which we calculated in salts of our own choice. We have compared this nucleus's splitting with measurement in only one oxide, where they agreed.", "Spin–orbit coupling is left out, which can move the gradients at and beside Ir. In our tests it moved some heavy elements' by next to nothing, and Bi's in Bi₂Se₃ by over half.", "In our repeats, our DFT code's and VASP's largest splittings of this nucleus differed by over a quarter in 8 of 34 crystals."], "values": {"sites": {"Ir": {"isomer_shift_mm_per_s": 2.08}}}, "structure": {"cell": {"a": 4.558, "c": 22.341}, "sites": [["Sc", "6c", 0, 0, 0.1223], ["Sc", "6c", 0, 0, 0.3726], ["Ni", "3a", 0, 0, 0], ["Ir", "6c", 0, 0, 0.2494], ["Zn", "3b", 0, 0, 0.5]], "relaxed_in": "r²SCAN", "starting_structure": "a calculated one from the Alexandria database"}, "ground_state": {"method": "r²SCAN", "program": "our DFT code", "energy_above_hull_meV_per_atom": 5, "magnetic_order": "none"}, "notes_on_the_results": {"notes": ["At Ir the calculation gives a quadrupole splitting of −0.01 mm/s, from Vzz = −0.082 along c (towards a neighbouring Sc) and η = 0 (a coarser mesh of k-points changes it by 0.04 mm/s), with Vzz in 10²¹ V/m². The mesh changes the quadrupole splitting by more than its size, so it isn't given as a value.", "By Löwdin's projections, Ir's d orbitals hold 8.17 electrons, and dxy + dx²−y² − (dxz + dyz)/2 − dz² is 0.00, with z along the axis of Vzz. These counts move charge from anions to cations, so they compare only between sites with like neighbours, and to about 0.03 electron. A positive imbalance makes Vzz more positive, but uneven p orbitals, which aren't counted, often outweigh it."]}, "run_times": {"this_property": ["Our DFT code, r²SCAN single point with electric field gradients (8 atoms, 2,916 k-points, 800 eV cutoff): 42 s on 16 vCPUs (AMD EPYC).", "Our DFT code, r²SCAN single point with electric field gradients (8 atoms, 1,372 k-points, 800 eV cutoff): 97 s on 4 vCPUs (AMD EPYC).", "Our DFT code, r²SCAN single point (8 atoms, 864 k-points): 31 s on 4 vCPUs (AMD EPYC).", "Together these used 20 vCPU-minutes."]}}